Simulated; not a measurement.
{"material": "Pbam Y₄C₅(010) on I4/m Ti₄O₅(101)", "family": "joints between two conductors", "design": {"substrate": "Ti4O5", "film": "Y4C5", "fit": 1}, "method": "One abrupt interface between two stoichiometric slabs in vacuum, at 0 K, with the film strained to the substrate. Indices are on the axes of each space group's standard setting. Each crystal was relaxed beforehand in r²SCAN+rVV10 in VASP. The learned potential PET-MAD ranked its faces and endings, and with D3 chose the arrangement, and but for magnetic metals and some other magnets set the film's thinning and inner displacements and each slab's far face, which DFT holds as they are. r²SCAN+rVV10 in our DFT code (PAW, 480 eV, dipole correction) relaxed up to 6 Å on each side of the interface, and the same atoms of each slab alone, for up to three pairs of endings. The values are those of the pair with the highest work of separation less the cost of its two cuts, which is the potential's less what the bare slabs gain in DFT.", "check_against_measurements": {"summary": "The works were compared with published values for 30 pairs. The 6 pairs of solid elements, whose values rest on estimated surface energies, were 0.27 J/m² off (root mean square), but the 24 of a metal on a carbide, nitride or boride, mostly measured as liquid drops and then raised by 28% (the median by which the solid metals' calculated surface energies exceed their liquids' measured surface tensions), were 1.3 J/m² too high on average, and their differences hardly beat predicting none (1.15 against 1.26 J/m²). The work functions of 41 faces, nearly all of elements, were 0.31 eV off, and 0.11 eV too low on average. Works between other compounds, and the distance, are unchecked. About a fifth of the library was added after this comparison: most of its magnets, ordered alloys and semimetals, every crystal of over 24 atoms, and those with Pr, Nd or a noble gas.", "properties": {"work of separation": {"bar": "missed, with an error in a change of 1.18 J/m², against a bar of 0.45 and 1.44 for predicting no change", "least_change_taken_as_resolved": "1.45 J/m²"}, "contact potential": {"bar": "missed, with an error in a change of 0.41 eV, against a bar of 0.30 and 0.82 for predicting no change", "least_change_taken_as_resolved": "0.45 eV"}}}, "warnings": ["Nothing tests how far the two crystals would react in time, or whether this interface could be grown. Other faces, endings or oxygen contents can give very different values."], "substrate": {"formula": "Ti4O5", "space_group": "I4/m", "lattice_lengths_A": [6.59, 6.59, 4.143], "face": "(101)", "cells_in_the_ending": 1, "outer_planes_before_relaxing": "Ti, TiO at 0.5 Å, O at 1.0 Å, TiO at 1.5 Å", "on_the_relaxed_bare_face": "each element's outermost atom lies at a depth of 0.0 Å for O and 0.1 Å for Ti", "bare_work_function_eV": 3.41}, "film": {"formula": "Y4C5", "space_group": "Pbam", "lattice_lengths_A": [6.567, 11.939, 3.661], "face": "(010)", "cells_in_the_ending": 1, "outer_planes_before_relaxing": "C, Y at 0.5 Å, C at 0.9 Å, C at 1.3 Å", "on_the_relaxed_bare_face": "each element's outermost atom lies at a depth of 0.0 Å for C and 0.4 Å for Y", "note": "The lattice lengths are the unstrained crystal's, and the bare levels the strained film's.", "bare_work_function_eV": 2.8}, "fit": "4 cells of Y₄C₅(010) on 4 of Ti₄O₅(101), with [101] along [10-1], in 102.6 Å² and 216 atoms; the film is strained by +4.9% and +1.7% in the plane and −1.1% along its normal", "values": {"work_of_separation_J_per_m2": 3.21, "shortest_distance_across_A": 1.99, "contact_potential_eV": -0.61}, "standard_errors": {}, "definitions": {"work_of_separation_J_per_m2": "The energy to part the interface into two relaxed slabs, with the film still strained.", "shortest_distance_across_A": "The shortest distance between an atom of the substrate and one of the film.", "contact_potential_eV": "The film's work function less the substrate's, on the bare faces that join."}, "search": ["the learned potential PET-MAD, with D3's dispersion, relaxed 120 placings of 6 pairs of endings, and has a work of separation of 3.53 J/m² for this one", "Ti₄O₅ ends, before relaxing and in one cell of its face, in Ti, TiO at 0.5 Å, O at 1.0 Å, TiO at 1.5 Å", "Y₄C₅ ends, before relaxing and in one cell of its face, in C, Y at 0.5 Å, C at 0.9 Å, C at 1.3 Å"], "other_endings": ["in the same DFT with Y₄C₅ ending in Y, C at 0.5 Å, Y at 1.0 Å, C at 2.4 Å, which ranks 0.44 J/m² behind: contact potential −0.30 eV and work of separation 2.79 J/m², with a bare work function of 3.11 eV for Y₄C₅ and C–Ti nearest across (its joined cell's furthest atom, of Y, moved 1.86 Å; less sure, for a rearranged joined cell)", "in the same DFT with Ti₄O₅ ending in O, Ti at 0.4 Å, TiO at 0.9 Å, O at 1.4 Å, which ranks 0.50 J/m² behind: contact potential −0.28 eV and work of separation 2.65 J/m², with a bare work function of 3.09 eV for Ti₄O₅ and C–Ti nearest across (its joined cell's furthest atom, of C, moved 1.43 Å; less sure, for a rearranged joined cell and a rearranged bare slab)"], "bonding": "shortest distance across 1.99 Å (C–Ti, the film's atom first); contacts within 1.17 times their covalent radii and 0.7 Å of both atoms' shortest: C–Ti 12.7 per nm² at 1.99–2.56 Å, Y–O 2.9 per nm² at 2.24–2.53 Å", "structure": {"cell_A": [[5.941, 5.03, 0.0], [-8.517, 10.06, 0.0], [0.0, 0.0, 38.4]], "symbols": "O O Ti O Ti O Ti O Ti O O Ti O Ti O Ti O Ti O O Ti O Ti O Ti O Ti O O Ti O Ti O Ti O Ti O O Ti O Ti O Ti O Ti O O Ti O Ti O Ti O Ti O O Ti O Ti O Ti O Ti O O Ti O Ti O Ti O Ti O O Ti O Ti O Ti O Ti O O Ti O Ti O Ti O Ti O O Ti O Ti O Ti O Ti O O Ti O Ti O Ti O Ti O O Ti O Ti O Ti O Ti O O Ti O Ti O Ti O Ti O O Ti O Ti O Ti O Ti O O Ti O Ti O Ti O Ti Y C Y C Y C C Y C Y C Y C Y C C Y C Y C Y C Y C C Y C Y C Y C Y C C Y C Y C Y C Y C C Y C Y C Y C Y C C Y C Y C Y C Y C C Y C Y C Y C Y C C Y C", "substrate_atoms": 144, "positions_from_the_learned_potential_A": [[-0.8, 6.25, 6.82], [-1.57, 8.81, 7.48], [-0.01, 7.57, 7.81], [-3.36, 6.6, 8.08], [-1.77, 5.39, 8.09], [0.8, 9.25, 8.61], [-2.61, 8.28, 9.15], [-0.91, 6.91, 9.38], [0.83, 5.67, 9.7], [-1.58, 9.8, 10.04], [-3.43, 7.31, 10.77], [-1.62, 6.26, 11.23], [0.04, 5.12, 11.52], [-2.55, 8.96, 11.69], [-0.89, 7.88, 12.16], [0.78, 6.84, 12.54], [-2.67, 5.59, 12.83], [-0.15, 9.45, 13.16], [-3.44, 8.4, 13.6], [-0.03, 5.94, 14.24], [-2.48, 9.92, 14.68], [-0.87, 8.69, 14.99], [0.82, 7.57, 15.33], [-2.6, 6.48, 15.65], [-1.01, 5.4, 15.99], [-3.56, 9.24, 16.29], [-1.91, 8.02, 16.75], [-0.13, 6.92, 17.12], [-0.88, 9.55, 17.74], [0.91, 8.47, 17.99], [-2.56, 7.26, 18.64], [-0.92, 6.13, 19.18], [1.68, 9.98, 19.11], [-1.8, 9.01, 19.5], [0.09, 7.84, 19.72], [-3.52, 6.28, 20.42], [0.04, 11.28, 6.82], [-6.67, 8.81, 7.48], [-5.11, 7.57, 7.81], [-2.52, 11.63, 8.08], [-0.93, 10.42, 8.09], [-4.3, 9.25, 8.61], [-1.77, 13.31, 9.15], [-0.07, 11.94, 9.38], [-4.27, 5.67, 9.7], [-6.68, 9.8, 10.04], [-2.59, 12.34, 10.77], [-0.78, 11.29, 11.23], [0.88, 10.15, 11.52], [-1.71, 13.99, 11.69], [-5.99, 7.88, 12.16], [-4.32, 6.84, 12.54], [-1.82, 10.62, 12.83], [-5.25, 9.45, 13.16], [-2.6, 13.43, 13.6], [0.81, 10.97, 14.24], [-7.58, 9.92, 14.68], [-5.94, 8.65, 14.91], [-4.24, 7.51, 15.29], [-1.75, 11.51, 15.63], [-0.16, 10.4, 15.99], [-2.73, 14.25, 16.23], [-1.01, 13.13, 16.61], [-5.21, 6.94, 17.05], [-5.93, 9.54, 17.72], [-4.14, 8.43, 18.11], [-1.67, 12.3, 18.35], [0.01, 11.11, 18.82], [-3.48, 10.05, 19.08], [-6.9, 8.9, 19.49], [-5.15, 7.64, 19.84], [-2.57, 11.63, 19.94], [-5.06, 11.28, 6.82], [2.69, 3.78, 7.48], [-4.27, 12.6, 7.81], [0.89, 1.57, 8.08], [-6.03, 10.42, 8.09], [-3.46, 14.28, 8.61], [1.65, 3.25, 9.15], [-5.17, 11.94, 9.38], [-3.43, 10.7, 9.7], [2.68, 4.77, 10.04], [0.83, 2.28, 10.77], [-5.88, 11.29, 11.23], [-4.22, 10.15, 11.52], [1.71, 3.93, 11.69], [3.37, 2.85, 12.16], [-3.48, 11.87, 12.54], [-6.92, 10.62, 12.83], [4.11, 4.42, 13.16], [0.82, 3.37, 13.6], [-4.29, 10.97, 14.24], [1.78, 4.89, 14.68], [3.4, 3.59, 14.85], [-3.4, 12.52, 15.23], [1.62, 1.49, 15.68], [-5.33, 10.37, 15.94], [0.7, 4.17, 16.32], [2.47, 3.14, 16.57], [-4.4, 11.95, 16.98], [3.39, 4.52, 17.74], [-3.33, 13.47, 18.01], [1.8, 2.47, 18.45], [-5.15, 11.13, 18.8], [5.87, 5.01, 18.88], [2.68, 3.72, 19.92], [-4.22, 12.68, 19.67], [0.65, 1.52, 19.73], [4.3, 6.25, 6.82], [-2.41, 3.78, 7.48], [-0.85, 2.54, 7.81], [1.74, 6.6, 8.08], [3.33, 5.39, 8.09], [-0.04, 4.22, 8.61], [2.49, 8.28, 9.15], [4.19, 6.91, 9.38], [-0.01, 0.64, 9.7], [-2.42, 4.77, 10.04], [1.67, 7.31, 10.77], [3.48, 6.26, 11.23], [5.14, 5.12, 11.52], [2.55, 8.96, 11.69], [-1.73, 2.85, 12.16], [-0.06, 1.81, 12.54], [2.43, 5.59, 12.83], [-0.99, 4.42, 13.16], [1.66, 8.4, 13.6], [5.07, 5.94, 14.24], [-3.32, 4.89, 14.68], [-1.67, 3.68, 14.93], [-0.01, 2.46, 15.23], [2.46, 6.51, 15.63], [4.01, 5.32, 15.91], [1.58, 9.32, 16.3], [3.23, 8.11, 16.59], [-1.03, 1.9, 16.89], [-1.67, 4.64, 17.76], [0.17, 3.78, 18.22], [2.54, 7.34, 18.36], [4.14, 6.08, 18.73], [0.92, 5.02, 19.53], [-2.5, 3.92, 19.53], [-0.92, 2.71, 19.35], [1.9, 6.62, 20.19], [3.33, 3.06, 31.58], [-6.34, 11.03, 31.09], [-1.7, 13.94, 30.72], [-4.23, 13.35, 29.42], [2.16, 4.87, 28.79], [-7.06, 8.97, 28.45], [-4.35, 13.37, 28.09], [5.44, 5.5, 27.65], [-6.75, 9.0, 27.16], [3.47, 3.22, 25.73], [4.72, 5.39, 25.3], [-1.91, 13.82, 24.9], [2.59, 3.02, 23.27], [4.07, 5.24, 22.77], [-2.36, 13.69, 22.49], [2.67, 3.22, 21.94], [-6.72, 10.76, 22.23], [-1.9, 13.68, 21.22], [-4.54, 9.34, 31.58], [-5.69, 7.26, 31.09], [-1.06, 10.17, 30.72], [-3.59, 9.58, 29.42], [-5.71, 11.16, 28.79], [-0.47, 10.23, 28.45], [-3.71, 9.6, 28.09], [-2.44, 11.79, 27.65], [-0.16, 10.26, 27.16], [-4.33, 9.49, 25.79], [-3.13, 11.65, 25.32], [-1.06, 10.09, 24.86], [-5.75, 9.01, 23.82], [-3.55, 11.57, 23.01], [-1.57, 10.11, 22.62], [-4.79, 9.38, 23.0], [-0.19, 12.19, 22.04], [-1.73, 10.12, 21.25], [-3.9, 5.57, 31.58], [0.89, 8.52, 31.09], [-0.41, 6.39, 30.72], [-2.95, 5.81, 29.42], [-5.07, 7.38, 28.79], [0.17, 6.45, 28.45], [-3.06, 5.82, 28.09], [-1.79, 8.01, 27.65], [0.48, 6.49, 27.16], [-3.67, 5.74, 25.78], [-2.34, 7.86, 25.31], [-0.47, 6.29, 24.89], [1.28, 10.49, 23.49], [-2.88, 7.9, 22.98], [-1.52, 6.34, 21.6], [-4.27, 5.7, 22.23], [0.22, 8.56, 21.83], [-1.74, 5.14, 20.91], [2.69, 6.83, 31.58], [1.54, 4.74, 31.09], [0.23, 2.62, 30.72], [3.64, 7.07, 29.42], [1.51, 8.64, 28.79], [0.82, 2.68, 28.45], [3.52, 7.08, 28.09], [-1.15, 4.24, 27.65], [1.12, 2.71, 27.16], [2.84, 6.94, 25.79], [-1.76, 4.15, 25.26], [0.04, 2.51, 24.9], [1.71, 6.7, 23.52], [-2.65, 3.85, 22.93], [-0.61, 2.39, 22.65], [1.88, 6.68, 22.18], [0.5, 4.5, 21.88], [-0.17, 1.88, 21.54]], "relaxed_positions_A": [[-0.8, 6.25, 6.82], [-1.57, 8.81, 7.48], [-0.01, 7.57, 7.81], [-3.36, 6.6, 8.08], [-1.77, 5.39, 8.09], [0.8, 9.25, 8.61], [-2.61, 8.28, 9.15], [-0.91, 6.91, 9.38], [0.83, 5.67, 9.7], [-1.58, 9.8, 10.04], [-3.43, 7.31, 10.77], [-1.62, 6.26, 11.23], [0.04, 5.12, 11.52], [-2.55, 8.96, 11.69], [-0.89, 7.88, 12.16], [0.78, 6.84, 12.54], [-2.67, 5.59, 12.83], [-0.15, 9.45, 13.16], [-3.44, 8.4, 13.6], [-0.03, 5.94, 14.24], [-2.48, 9.92, 14.68], [-0.82, 8.71, 15.05], [0.82, 7.47, 15.31], [-2.56, 6.45, 15.7], [-0.9, 5.42, 16.01], [-3.51, 9.17, 16.31], [-1.88, 7.98, 16.83], [-0.06, 6.9, 17.18], [-0.83, 9.51, 17.72], [0.98, 8.44, 18.07], [-2.5, 7.23, 18.67], [-0.84, 6.07, 19.17], [1.68, 9.97, 19.15], [-1.81, 9.01, 19.53], [0.09, 7.79, 19.74], [-3.61, 6.29, 20.47], [0.04, 11.28, 6.82], [-6.67, 8.81, 7.48], [-5.11, 7.57, 7.81], [-2.52, 11.63, 8.08], [-0.93, 10.42, 8.09], [-4.3, 9.25, 8.61], [-1.77, 13.31, 9.15], [-0.07, 11.94, 9.38], [-4.27, 5.67, 9.7], [-6.68, 9.8, 10.04], [-2.59, 12.34, 10.77], [-0.78, 11.29, 11.23], [0.88, 10.15, 11.52], [-1.71, 13.99, 11.69], [-5.99, 7.88, 12.16], [-4.32, 6.84, 12.54], [-1.82, 10.62, 12.83], [-5.25, 9.45, 13.16], [-2.6, 13.43, 13.6], [0.81, 10.97, 14.24], [-7.58, 9.92, 14.68], [-5.9, 8.67, 14.96], [-4.23, 7.44, 15.31], [-1.73, 11.49, 15.66], [-0.08, 10.43, 15.99], [-2.68, 14.2, 16.24], [-0.96, 13.08, 16.66], [-5.18, 6.93, 17.12], [-5.93, 9.51, 17.74], [-4.12, 8.4, 18.17], [-1.68, 12.3, 18.38], [-0.04, 11.05, 18.92], [-3.49, 10.04, 19.07], [-6.91, 8.88, 19.56], [-5.17, 7.65, 19.86], [-2.61, 11.58, 19.99], [-5.06, 11.28, 6.82], [2.69, 3.78, 7.48], [-4.27, 12.6, 7.81], [0.89, 1.57, 8.08], [-6.03, 10.42, 8.09], [-3.46, 14.28, 8.61], [1.65, 3.25, 9.15], [-5.17, 11.94, 9.38], [-3.43, 10.7, 9.7], [2.68, 4.77, 10.04], [0.83, 2.28, 10.77], [-5.88, 11.29, 11.23], [-4.22, 10.15, 11.52], [1.71, 3.93, 11.69], [3.37, 2.85, 12.16], [-3.48, 11.87, 12.54], [-6.92, 10.62, 12.83], [4.11, 4.42, 13.16], [0.82, 3.37, 13.6], [-4.29, 10.97, 14.24], [1.78, 4.89, 14.68], [3.44, 3.64, 14.93], [-3.39, 12.47, 15.23], [1.67, 1.44, 15.69], [-5.22, 10.39, 15.98], [0.76, 4.15, 16.34], [2.5, 3.06, 16.67], [-4.33, 11.95, 17.01], [3.35, 4.48, 17.74], [-3.34, 13.5, 18.05], [1.81, 2.36, 18.48], [-5.2, 11.07, 18.84], [5.94, 4.99, 18.91], [2.63, 3.65, 19.99], [-4.25, 12.68, 19.61], [0.65, 1.51, 19.89], [4.3, 6.25, 6.82], [-2.41, 3.78, 7.48], [-0.85, 2.54, 7.81], [1.74, 6.6, 8.08], [3.33, 5.39, 8.09], [-0.04, 4.22, 8.61], [2.49, 8.28, 9.15], [4.19, 6.91, 9.38], [-0.01, 0.64, 9.7], [-2.42, 4.77, 10.04], [1.67, 7.31, 10.77], [3.48, 6.26, 11.23], [5.14, 5.12, 11.52], [2.55, 8.96, 11.69], [-1.73, 2.85, 12.16], [-0.06, 1.81, 12.54], [2.43, 5.59, 12.83], [-0.99, 4.42, 13.16], [1.66, 8.4, 13.6], [5.07, 5.94, 14.24], [-3.32, 4.89, 14.68], [-1.63, 3.71, 15.01], [0.03, 2.43, 15.23], [2.51, 6.49, 15.66], [4.1, 5.36, 15.99], [1.61, 9.21, 16.3], [3.29, 8.06, 16.72], [-0.9, 1.98, 16.99], [-1.65, 4.59, 17.77], [0.16, 3.58, 18.25], [2.59, 7.26, 18.45], [4.24, 6.0, 18.65], [0.93, 4.92, 19.56], [-2.51, 3.94, 19.53], [-0.98, 2.66, 19.53], [1.85, 6.58, 20.2], [3.28, 3.05, 31.66], [-6.39, 11.02, 31.17], [-1.76, 13.93, 30.8], [-4.29, 13.35, 29.5], [2.1, 4.86, 28.87], [-7.11, 8.96, 28.53], [-4.41, 13.36, 28.17], [5.38, 5.49, 27.73], [-6.81, 8.99, 27.24], [3.43, 3.21, 25.81], [4.71, 5.39, 25.34], [-1.92, 13.81, 24.98], [2.54, 3.03, 23.35], [4.07, 5.25, 22.86], [-2.37, 13.68, 22.56], [2.63, 3.2, 22.02], [-6.71, 10.68, 22.32], [-1.95, 13.68, 21.28], [-4.6, 9.34, 31.66], [-5.75, 7.25, 31.17], [-1.11, 10.16, 30.8], [-3.65, 9.58, 29.5], [-5.77, 11.15, 28.87], [-0.53, 10.22, 28.53], [-3.76, 9.59, 28.17], [-2.49, 11.78, 27.73], [-0.22, 10.25, 27.24], [-4.35, 9.49, 25.86], [-3.14, 11.65, 25.4], [-1.11, 10.05, 24.95], [-5.74, 8.98, 23.9], [-3.57, 11.56, 23.08], [-1.61, 10.03, 22.71], [-4.79, 9.39, 23.09], [-0.26, 12.19, 22.12], [-1.78, 10.18, 21.35], [-3.95, 5.57, 31.66], [0.84, 8.51, 31.17], [-0.47, 6.39, 30.8], [-3.0, 5.8, 29.5], [-5.13, 7.38, 28.87], [0.12, 6.45, 28.53], [-3.12, 5.82, 28.17], [-1.85, 8.01, 27.73], [0.42, 6.48, 27.24], [-3.73, 5.74, 25.86], [-2.37, 7.86, 25.39], [-0.5, 6.27, 24.98], [1.23, 10.57, 23.57], [-2.93, 7.87, 23.08], [-1.58, 6.36, 21.6], [-4.32, 5.74, 22.29], [0.17, 8.54, 21.85], [-1.78, 5.18, 20.9], [2.63, 6.82, 31.66], [1.48, 4.74, 31.17], [0.18, 2.62, 30.8], [3.58, 7.06, 29.5], [1.46, 8.64, 28.87], [0.76, 2.68, 28.53], [3.46, 7.08, 28.17], [-1.2, 4.23, 27.73], [1.07, 2.71, 27.24], [2.81, 6.95, 25.85], [-1.83, 4.15, 25.36], [0.0, 2.53, 24.93], [1.64, 6.72, 23.55], [-2.71, 3.92, 23.05], [-0.83, 2.5, 22.68], [1.81, 6.69, 22.21], [0.45, 4.49, 21.91], [-0.19, 1.85, 21.76]], "largest_force_eV_per_A": 0.074}, "run_times": ["structure search with the learned potential PET-MAD and D3 (216 atoms): 765 s on 16 vCPUs (Intel Xeon).", "r²SCAN+rVV10 relaxation of a slab in our DFT code, 7 runs (72 to 216 atoms): 49 to 1,170 s each on 16 vCPUs (AMD EPYC).", "r²SCAN+rVV10 single point of a slab in our DFT code, 3 runs (216 atoms): 363 to 484 s each on 60 vCPUs (AMD EPYC, Intel Xeon).", "r²SCAN+rVV10 single point of a slab in our DFT code, 4 runs (72 to 144 atoms): 56 to 242 s each on 16 vCPUs (AMD EPYC, Intel Xeon)."]}